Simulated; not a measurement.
{"formula": "Zn4In", "space_group": "Cmcm", "property": "plasma frequency and Fermi velocity", "method": {"name": "r²SCAN", "program": "The DFT code and BoltzTraP2 26.3.1", "known_error": "In our tests on 28 metals, its plasma frequencies missed the measured ones by 13% in the median and were mostly too high, most of all in the magnets Fe and FeSn, at 1.7 and 2.6 times the measured."}, "notes": ["BoltzTraP2 interpolated the bands from 11082 irreducible k-points. The sums over the Fermi surface are at 300 K, without spin–orbit coupling. The plasma frequency is Drude's, unscreened. All electrons are taken to have one mean free path λ, which isn't calculated. Correlations that make electrons heavier are left out."], "structure": {"cell": {"a": 3.013, "b": 14.196, "c": 7.868}, "sites": [["Zn", "4a", 0, 0, 0], ["Zn", "4c", 0, 0.4282, 0.25], ["Zn", "8f", 0, 0.1866, 0.5716], ["In", "4c", 0, 0.63, 0.25]], "relaxed_in": "r²SCAN", "starting_structure": "a calculated one from the Alexandria database"}, "values": {"plasma_frequency_eV": 8.74, "rms_fermi_velocity_1e5_m_per_s": 12.6, "resistivity_times_mean_free_path_1e-16_ohm_m2": 8.59, "lowest_plasma_frequency_eV": 7.81, "highest_plasma_frequency_eV": 9.58, "resistivity_times_mean_free_path_along_best_axis_1e-16_ohm_m2": 7.58, "resistivity_times_mean_free_path_along_worst_axis_1e-16_ohm_m2": 10.4}, "ground_state": {"method": "r²SCAN", "program": "dft", "energy_above_hull_meV_per_atom": 69, "magnetic_order": "none"}, "notes_on_the_results": {"notes": ["The plasma frequency is 9.58 eV along a, 8.74 along c and 7.81 along b, with a root mean square of 8.74. On their own k-mesh, these sums have 0.31 states per eV and atom at the Fermi level.", "The resistivity times λ is 7.58 × 10⁻¹⁶ Ω m² along a, 8.27 along c and 10.4 along b, with a harmonic mean of 8.59."]}, "run_times": {"this_property": ["r²SCAN single point with band energies, 26 runs (10 atoms, 270 k-points): from 14 s (bands at 228 k-points) to 25 s (bands at 974 k-points) on 16 vCPUs, summing to 8.4 min.", "BoltzTraP2, band interpolation and Boltzmann transport, 4 runs (10 atoms, 7 bands): from 13 s (96 irreducible k-points) to 28 s (1,546 irreducible k-points) on 4 vCPUs (AMD EPYC), summing to 69 s.", "BoltzTraP2, band interpolation and Boltzmann transport, 2 runs (10 atoms, 7 bands): 80 s (3,897 irreducible k-points) and 9.9 min (11,082 irreducible k-points) on 32 vCPUs (AMD EPYC).", "Together these used 8.3 vCPU-hours."]}}